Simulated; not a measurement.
{"material": "A free film of tetragonal (P4₂/nmc) HfO2 with (101) faces, 6 layers of cations thick, at its crystal's own lattice, bare, doped with 1 × (1 Nb for Hf and 1 N for O) in the cell", "series": ["A free film of tetragonal (P4₂/nmc) HfO2 with (101) faces, 6 layers of cations thick, at its crystal's own lattice, bare, doped with 1 × (a dopant's neutral group) in the cell. What changes is the dopant.", "A free film of HfO2, 6 layers of cations thick, with 4 in each, at its crystal's own lattice, doped with 1 × (1 Nb for Hf and 1 N for O) in the cell. What changes is the phase and its face.", "A free film of a compound in the phase tetragonal (P4₂/nmc) with (101) faces, 6 layers of cations thick, at its crystal's own lattice, bare, doped with 1 × (1 Nb for the host's cation and 1 N for O) in the cell. What changes is the compound."], "method": "Plane-wave PAW DFT in VASP 6.6.1, with static nuclei and a 600 eV cutoff, on a neutral periodic film of Hf23NbO47N with 14 Å of vacuum and a dipole correction. It was cut from the crystal's r²SCAN+rVV10 structure (indexed on a cell of 3.565, 3.565 and 5.157 Å at 90.0°, 90.0° and 90.0°), with a face of 7.131 × 7.212 Å at 60.4°. Energies are on a 1×2 k-mesh that is shifted off Γ. Levels are on a 2×2 one with Γ, which can miss a band's edge, and so are HSE06's energies, as differences from r²SCAN+rVV10's. One-shot HSE06 is HSE06's energy and levels on r²SCAN+rVV10's orbitals, without self-consistency. There is no vibrational energy, substrate or electrode. The cell has 24 cation sites, 4 in each layer, so the dopants aren't dilute. At each depth the learned potential PET-MAD, with an electrostatic term of ours, searched their sites and surroundings, from the undoped film's r²SCAN+rVV10 structure. The dopants stay in the named layers of cations, or for an anion beside them, and anything that only balances their charge may lie about a layer further. The middle is only 2 layers under a face's, so it isn't the bulk. It is both central layers, which dopants may share, so the sign of the vacuum's step there can depend on which the search took. r²SCAN+rVV10 relaxed the lowest few, with every atom free and steps from PET-MAD, and the other functionals' values are single points on the lowest that keeps the phase, or failing that the lowest. For the solution energy the undoped film takes up 1 cation of monoclinic NbON and gives off 1 cation of monoclinic HfO2. By our own mark, a doped film keeps its phase if the bonds of the half of its cations that lie furthest from the dopants are, as vectors, within 0.16 Å of the undoped film's on average.", "known_errors": ["r²SCAN+rVV10's segregation energies, against 4 estimated from annealed surfaces (Y in ZrO2 and Al2O3, Ca in MgO and Mg in Al2O3): 143% off on average (our mark is 50%), and 3 are too large in size; 4 of 4 have the right sign. This missed our marks. Their trends across dopants, and the solution energies, are unchecked.", "The crystals' ionisation energies in HSE06, one-shot or self-consistent, against 9 from photoemission on oxides and GaN: 7% off on average (our mark is 10%), and 3 are too large in size; the changes between them are 71% off (mark 50%), and 24 of 27 go the right way. This missed our marks.", "A search with twice the effort, from another seed, found a lower form, by over 0.05 eV a cell, in 3 of 35 of the dopants' depths that keep their phase. The largest gain was 1.05 eV a cell, or 70% of their mean solution energy.", "In PBEsol, Quantum ESPRESSO's energies for each area differ from VASP's by 1.1% on average, in 82 of our bare films.", "On average over the 348 of our bare HfO2 films that had both, one-shot HSE06 differs from self-consistent HSE06 by 0.3% in the energy for each area, +0.05 eV (+0.6%) in the ionisation energy and +0.13 eV (+2.5%) in the gap.", "Another code, our DFT code, with its own PAW files, puts the polar, antipolar and tetragonal crystals' r²SCAN+rVV10 energies over the monoclinic's within 2.1 meV per cation of VASP's, and within 3.5%.", "A dopant's own empty level may be further off. One-shot gaps are wider than self-consistent ones by 10% in TiO2, 32% in CeO2, and within 5% of them in our other compounds that had both.", "A doped film often has several nearly tied forms, and which is lowest can change the vacuum's step by 1 eV, or as much as its whole size."], "doubts": ["Some of these results are doubtful; see the notes after them."], "thickness_at_the_crystal's_density_nm": 1.76, "segregation_energy_eV_per_Nb": {"about": "The film's energy with the dopants there, over that with them in its middle.", "in the top layer": {"r²SCAN+rVV10": -0.292, "r²SCAN": -0.325, "PBEsol": -0.311, "LDA": -0.26, "one-shot HSE06": -0.342, "methods_agree_on_the_sign": "yes"}, "in the second layer": {"r²SCAN+rVV10": -0.115, "r²SCAN": -0.149, "PBEsol": -0.132, "LDA": -0.097, "one-shot HSE06": -0.185, "methods_agree_on_the_sign": "yes"}}, "about_the_edges": "Against the vacuum beside each face. The film's own edges are its last filled and first empty levels, wherever in the film they lie.", "the_undoped_film's_own_edges_eV": {"r²SCAN+rVV10": {"top": {"ionisation_energy": 7.16, "electron_affinity": 2.4}, "bottom": {"ionisation_energy": 7.15, "electron_affinity": 2.4}, "gap": 4.76}, "one-shot HSE06": {"top": {"ionisation_energy": 7.91, "electron_affinity": 1.93}, "bottom": {"ionisation_energy": 7.9, "electron_affinity": 1.93}, "gap": 5.97}}, "about_the_sites": "Coordinations are Hoppe's effective ones, with their weighted bond lengths, and charges are Bader's.", "with_the_dopants": {"in the top layer": {"search": "PET-MAD relaxed 576 starts, of which 232 left the phase, and r²SCAN+rVV10 relaxed 6. Of PET-MAD's starts, 3 came from the forms that like dopants or hosts take. The others ended -0.94 (out of the phase), -0.75 (out of the phase), -0.73 (out of the phase), -0.73 (out of the phase) and +0.06 eV from this one.", "r²SCAN+rVV10_change_in_the_bonds_far_from_them_A": 0.01, "that_change_in_each_layer_from_the_top_A": [0.22, 0.14, 0.03, 0.01, 0.01, 0.0], "solution_energy_eV_per_Nb": {"r²SCAN+rVV10": 0.268, "r²SCAN": 0.217, "PBEsol": 0.274, "LDA": 0.361, "one-shot HSE06": 0.228, "methods_agree_on_the_sign": "yes"}, "change_from_the_undoped_film_in_the_top's_vacuum_over_the_bottom's_eV": {"r²SCAN+rVV10": -0.09, "r²SCAN": -0.09, "PBEsol": -0.08, "LDA": -0.08}, "the_film's_own_edges_eV": {"r²SCAN+rVV10": {"top": {"ionisation_energy": 6.82, "electron_affinity": 2.73}, "bottom": {"ionisation_energy": 6.91, "electron_affinity": 2.82}, "gap": 4.09}, "one-shot HSE06": {"top": {"ionisation_energy": 7.53, "electron_affinity": 2.21}, "bottom": {"ionisation_energy": 7.62, "electron_affinity": 2.29}, "gap": 5.33}}, "r²SCAN+rVV10_sites": [{"what": "Nb", "depth_under_the_top_layer_A": 0.0, "coordination": 4.2, "bond_A": 1.94, "bader_charge_e": 2.69}, {"what": "N", "depth_under_the_top_layer_A": 1.94, "distances_to_those_before_A": [1.94], "as": "1 N on 4 cations at 2.15 Å, -1.60 e"}]}, "in the second layer": {"search": "PET-MAD relaxed 576 starts, of which 215 left the phase, and r²SCAN+rVV10 relaxed 4. Of PET-MAD's starts, 4 came from the forms that like dopants or hosts take. The others ended -0.54 (out of the phase), -0.40 (out of the phase) and +0.00 eV from this one.", "r²SCAN+rVV10_change_in_the_bonds_far_from_them_A": 0.02, "that_change_in_each_layer_from_the_top_A": [0.27, 0.16, 0.09, 0.04, 0.02, 0.01], "solution_energy_eV_per_Nb": {"r²SCAN+rVV10": 0.445, "r²SCAN": 0.393, "PBEsol": 0.453, "LDA": 0.525, "one-shot HSE06": 0.385, "methods_agree_on_the_sign": "yes"}, "change_from_the_undoped_film_in_the_top's_vacuum_over_the_bottom's_eV": {"r²SCAN+rVV10": 0.0, "r²SCAN": 0.0, "PBEsol": 0.0, "LDA": 0.0}, "the_film's_own_edges_eV": {"r²SCAN+rVV10": {"top": {"ionisation_energy": 7.16, "electron_affinity": 3.61}, "bottom": {"ionisation_energy": 7.15, "electron_affinity": 3.61}, "gap": 3.54}, "one-shot HSE06": {"top": {"ionisation_energy": 7.9, "electron_affinity": 3.08}, "bottom": {"ionisation_energy": 7.9, "electron_affinity": 3.08}, "gap": 4.82}}, "r²SCAN+rVV10_sites": [{"what": "Nb", "depth_under_the_top_layer_A": 2.85, "coordination": 4.4, "bond_A": 1.951, "bader_charge_e": 2.73}, {"what": "N", "depth_under_the_top_layer_A": 2.28, "distances_to_those_before_A": [1.89], "as": "1 N on 4 cations at 2.15 Å, -1.54 e"}]}, "in the middle": {"search": "PET-MAD relaxed 575 starts, of which 317 left the phase, and r²SCAN+rVV10 relaxed 4. Of PET-MAD's starts, 3 came from the forms that like dopants or hosts take. The others ended -0.56 (out of the phase), +0.01 and +0.01 eV from this one.", "r²SCAN+rVV10_change_in_the_bonds_far_from_them_A": 0.04, "that_change_in_each_layer_from_the_top_A": [0.03, 0.05, 0.11, 0.14, 0.08, 0.04], "solution_energy_eV_per_Nb": {"r²SCAN+rVV10": 0.56, "r²SCAN": 0.542, "PBEsol": 0.585, "LDA": 0.621, "one-shot HSE06": 0.57, "methods_agree_on_the_sign": "yes"}, "change_from_the_undoped_film_in_the_top's_vacuum_over_the_bottom's_eV": {"r²SCAN+rVV10": 0.03, "r²SCAN": 0.03, "PBEsol": 0.03, "LDA": 0.03}, "the_film's_own_edges_eV": {"r²SCAN+rVV10": {"top": {"ionisation_energy": 7.16, "electron_affinity": 3.38}, "bottom": {"ionisation_energy": 7.12, "electron_affinity": 3.35}, "gap": 3.77}, "one-shot HSE06": {"top": {"ionisation_energy": 7.85, "electron_affinity": 2.85}, "bottom": {"ionisation_energy": 7.82, "electron_affinity": 2.81}, "gap": 5.01}}, "r²SCAN+rVV10_sites": [{"what": "Nb", "depth_under_the_top_layer_A": 8.78, "coordination": 4.3, "bond_A": 1.952, "bader_charge_e": 2.7}, {"what": "N", "depth_under_the_top_layer_A": 9.46, "distances_to_those_before_A": [1.86], "as": "1 N on 4 cations at 2.17 Å, -1.53 e"}]}}, "r²SCAN+rVV10_structure_with_the_dopants_in_the_top_layer": {"cell_A": [[7.131, 0.0, 0.0], [3.565, 6.269, 0.0], [0.0, 0.0, 30.4]], "fractional_positions": {"O": "0.6184 0.2671 0.7699; 0.0984 0.3086 0.7605; 0.6665 0.7205 0.7600; 0.1174 0.7213 0.7599; 0.2846 0.9361 0.7331; 0.7703 0.9639 0.7149; 0.7736 0.3932 0.7090; 0.3379 0.3939 0.7090; 0.4337 0.6385 0.6706; 0.9903 0.0537 0.6665; 0.4605 0.0543 0.6664; 0.6126 0.2795 0.6254; 0.1122 0.2801 0.6201; 0.1339 0.7291 0.6134; 0.6419 0.7294 0.6133; 0.7771 0.9508 0.5745; 0.2794 0.9457 0.5730; 0.8053 0.3889 0.5658; 0.3105 0.3888 0.5658; 0.9475 0.6097 0.5266; 0.4448 0.6152 0.5253; 0.4746 0.0514 0.5171; 0.9787 0.0515 0.5171; 0.6149 0.2746 0.4786; 0.1139 0.2770 0.4776; 0.1444 0.7126 0.4692; 0.6476 0.7127 0.4692; 0.2836 0.9374 0.4303; 0.7828 0.9391 0.4297; 0.8119 0.3770 0.4209; 0.3158 0.3770 0.4209; 0.9526 0.5991 0.3815; 0.4524 0.6000 0.3815; 0.4811 0.0413 0.3733; 0.9820 0.0415 0.3732; 0.6208 0.2627 0.3328; 0.1203 0.2640 0.3327; 0.1478 0.7078 0.3250; 0.6491 0.7079 0.3250; 0.2893 0.9257 0.2868; 0.7893 0.9262 0.2867; 0.8172 0.3692 0.2793; 0.3178 0.3695 0.2793; 0.9580 0.5883 0.2363; 0.4580 0.5887 0.2362; 0.4810 0.0422 0.2302; 0.9817 0.0421 0.2301", "Hf": "0.4599 0.5855 0.7376; 0.4582 0.1025 0.7369; 0.9449 0.1014 0.7369; 0.7955 0.9136 0.6446; 0.7919 0.4295 0.6422; 0.2831 0.4292 0.6422; 0.2906 0.9237 0.6394; 0.6289 0.2471 0.5468; 0.1265 0.2517 0.5457; 0.1259 0.7516 0.5450; 0.6273 0.7515 0.5450; 0.4655 0.5737 0.4502; 0.9649 0.5749 0.4494; 0.4631 0.0785 0.4492; 0.9629 0.0785 0.4492; 0.3019 0.9005 0.3543; 0.8016 0.9013 0.3542; 0.7986 0.4066 0.3523; 0.2992 0.4066 0.3523; 0.1392 0.2259 0.2603; 0.6391 0.2259 0.2602; 0.1325 0.7397 0.2571; 0.6325 0.7396 0.2571", "Nb": "0.9558 0.5933 0.7372", "N": "0.9499 0.6047 0.6734"}}, "notes_on_the_results": {"doubts": ["The film with the dopants in the top layer is only metastable. Another, in which the bonds far from them change by 0.49 Å, lies 0.94 eV a cell lower in r²SCAN+rVV10. No barrier towards the lower film was calculated, so this one may only rest on a shoulder on the way there.", "The film with the dopants in the second layer is only metastable. Another, in which the bonds far from them change by 0.49 Å, lies 0.54 eV a cell lower in r²SCAN+rVV10. No barrier towards the lower film was calculated, so this one may only rest on a shoulder on the way there.", "The film with the dopants in the middle is only metastable. Another, in which the bonds far from them change by 0.50 Å, lies 0.56 eV a cell lower in r²SCAN+rVV10. No barrier towards the lower film was calculated, so this one may only rest on a shoulder on the way there.", "The undoped film may have such a lower form too, whether or not its own record has found one, so this doesn't show that the dopants cause it."]}, "run_times": ["a crystal's r²SCAN+rVV10 relaxation in VASP, with steps from PET-MAD, 2 runs (12 atoms): 264 to 574 s each on 8 vCPUs (AMD EPYC).", "a search of the faces with the learned potential PET-MAD, 2 runs (72 atoms): 217 to 561 s each on 16 vCPUs (AMD EPYC).", "a film's r²SCAN+rVV10 relaxation in VASP, with steps from PET-MAD, 19 runs (72 atoms): 913 to 2,278 s each on 16 vCPUs (AMD EPYC, Intel Xeon).", "a search of the dopants' sites with the learned potential PET-MAD, 12 runs (72 atoms): 272 to 681 s each on 32 vCPUs (AMD EPYC, Intel Xeon).", "a search of the dopants' sites with the learned potential PET-MAD, 6 runs (72 atoms): 39 to 105 s each on 8 vCPUs (AMD EPYC, Intel Xeon).", "a film's single points in VASP, in r²SCAN+rVV10, r²SCAN, PBEsol and the LDA, with Bader's charges by critic2, 4 runs (72 atoms): 1,497 to 1,904 s each on 16 vCPUs (AMD EPYC, Intel Xeon).", "a film's one-shot HSE06 single point in VASP, after one in r²SCAN+rVV10, 4 runs (72 atoms): 1,028 to 1,216 s each on 32 vCPUs (AMD EPYC, Intel Xeon).", "a crystal's single points in VASP, in r²SCAN+rVV10, r²SCAN, PBEsol and the LDA, with Bader's charges by critic2, 2 runs (12 atoms): 244 to 319 s each on 8 vCPUs (AMD EPYC).", "a crystal's one-shot HSE06 single point in VASP, after one in r²SCAN+rVV10, 3 runs (12 atoms): 135 to 234 s each on 8 vCPUs (AMD EPYC).", "a crystal's r²SCAN+rVV10 relaxation in VASP, with steps from PET-MAD (12 atoms): 473 s on 16 vCPUs (AMD EPYC).", "a crystal's single points in VASP, in r²SCAN+rVV10, r²SCAN, PBEsol and the LDA, with Bader's charges by critic2 (12 atoms): 176 s on 16 vCPUs (AMD EPYC)."]}